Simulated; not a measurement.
{"title": "Dissociative adsorption, on bare Ir(111): GeH₄ dissociates at its bond to H", "sort": "dissociative adsorption", "process": "Steps of this sort occur in chemical vapour and atomic layer deposition. These molecules and this surface are one of many combinations that were calculated for comparison, and need not be a working process.", "equation": "GeH₄ → GeH₃* + H*", "notation": "A star marks what is bound to the surface.", "surface": "bare Ir(111)", "molecules": ["GeH₄, germane"], "series": [{"series": "on several surfaces: GeH₄ dissociates at its bond to H", "what_changes": "the surface", "here": "bare Ir(111)"}, {"series": "on bare Ir(111): MH₄ dissociates at its bond to H", "what_changes": "the central atom M", "here": "Ge"}], "method": {"slab": "The slab was cut from the bulk crystal, with 4 atomic layers. The lowest 2 are held at the bulk's places. The cell has r²SCAN+rVV10's own lattice constants. For this record DFT relaxed all but the 32 held atoms of the slab's 64 (Ir₆₄), in a periodic cell of 10.84 by 10.84 Å at 120° (1.02 nm²) that is 25 Å high.", "dft": "Plane-wave PAW DFT in our DFT code, with a cutoff of 570 eV (around which the plane waves fade out), a 3×3 mesh of k-points shifted from Γ by 0.5 and 0.5 of a step, Gaussian smearing of 0.2 eV and a dipole correction. Each gas is one molecule in a box, at the same cutoff. Structures were converged on r²SCAN+rVV10's own forces, to 0.03 eV/Å unless a doubt says otherwise, by our optimiser, in which a learned potential only chooses the next point. Each energy is then a single point with a search for lower electronic states, magnetic ones included. The values in rev-vdW-DF2 and RPBE are such single points on r²SCAN+rVV10's structures, and not those methods' own minima or saddles. RPBE has no dispersion term, so can put a state that dispersion binds, as it does a large adsorbed molecule, far too high.", "search": "Paths were searched with the potential PET-MAD (PET-MAD-S 1.6, learned from r²SCAN without spin), with D3(BJ) added. From 6 choices of reacting atoms it relaxed 160 poses with the bonds half made, tried to climb from 26 of them to saddles, and drove the bonds from 20 other starts, and found 20 paths, repeats included. The choices were of these sorts: over one Ir atom; with the molecule's Ge brought to an Ir atom bonded to nine Ir, and its H to an Ir atom bonded to nine Ir; with only the ligand brought to an Ir atom bonded to nine Ir. A second learned potential made 84 further searches for saddles and relaxed 200 poses of the adsorbed gas. One of the lowest paths was then tried in DFT. A lower path, or another reaction altogether, may exist. Any barrier between the gas and the path's start wasn't searched for in DFT.", "zero_point_terms": "They are harmonic, from the vibrations of 7 atoms at and around the reacting bonds, with all the others held. Each is for r²SCAN+rVV10's own states, and needn't suit a method whose value is between others."}, "known_errors": ["This sort of step missed our check against measurements. Against 10 barriers from the gas to the dissociation of H₂, CH₄ and NH₃ on elemental metals, derived from experiments, r²SCAN+rVV10 was off by 0.34 eV on average (55% of their mean size), and too low in 9. Of 24 differences over 0.3 eV between those cases, r²SCAN+rVV10 had the right sign in 24, and was off by 0.26 eV (35%) on average. Most of the references are for a rigid face, where ours relaxes. That of H₂ on Ru is on the way in from the gas, where ours is a later saddle. No precursor was checked.", "In 97 random steps of this kind, searched with one potential, a second search with twice the tries found a path more than 0.1 eV lower, or one with no barrier, in 16, where barriers averaged 0.9 eV. Three slower ones hadn't ended, and neither search can find a mechanism that wasn't among its routes.", "On our structures, mostly of non-metals, VASP's single points repeated 133 of r²SCAN+rVV10's barriers to 0.008 eV on average (1% of their mean size), and 159 reaction energies to 0.012 eV (1%). A finer k-mesh moved such values by under 0.01 eV on average (under 1%), and by 0.17 eV at most.", "Energies are electronic ones, extrapolated to no smearing, with no zero-point, thermal or entropy terms and no spin–orbit coupling. They hold for this slab and coverage, and the slab's size wasn't varied for this case."], "doubts": ["Some of these results are doubtful; see the notes after them."], "reacting_bonds": {"site_and_mechanism": "with the molecule's Ge brought to an Ir atom bonded to nine Ir, and its H to an Ir atom bonded to nine Ir", "bonds_to_break": ["Ge65–H67"], "pairs_that_the_search_drew_together": ["Ge65–Ir52", "H67–Ir51"]}, "outcome": "No barrier was found along this path. DFT followed it downhill to the reacted state. It starts 0.25 eV below the reactants apart, with the gas's nearest atom 3.4 Å from one of the surface's.", "values": [{"quantity": "barrier from the path's start to its end", "definition": "No saddle was found, in r²SCAN+rVV10. The other methods didn't test that.", "eV": {"r²SCAN+rVV10": 0.0}}, {"quantity": "reaction energy, with further reactions", "definition": "The energy of the path's end less that of the reactants apart. It's negative where the step releases energy. The product is the minimum in which this path ends, and may not be the lowest. It isn't that of the equation as written, since other bonds have changed too (in the path's end, Ir51–Ge65 and Ir52–H66 formed, and Ge65–H66 parted).", "eV": {"r²SCAN+rVV10": -2.66, "rev-vdW-DF2": -2.26, "RPBE": -1.49}, "agreement": "The slab's 2 methods with dispersion agree on the sign, and span 0.40 eV, or 15% of r²SCAN+rVV10's value. RPBE, without dispersion, has the same sign as r²SCAN+rVV10.", "zero_point_term_to_add_eV": {"r²SCAN+rVV10": -0.07}}, {"quantity": "reaction energy to the lowest product found", "definition": "The same equation's energy, to the lowest product of a separate search over sites and conformers, which a learned potential proposed and DFT relaxed. No path to that product was calculated. This case's series take this value. Its route or site, before it relaxed: with the molecule's Ge brought to an Ir atom bonded to nine Ir, and its H to an Ir atom bonded to nine Ir. In it Ge65 is bonded to H68, H66, H69 and Ir52; H67 is bonded to Ir51.", "eV": {"r²SCAN+rVV10": -1.72, "rev-vdW-DF2": -1.47, "RPBE": -0.82}, "agreement": "The slab's 2 methods with dispersion agree on the sign, and span 0.25 eV, or 15% of r²SCAN+rVV10's value. RPBE, without dispersion, has the same sign as r²SCAN+rVV10."}], "states": {"about": "All of these are r²SCAN+rVV10's, unless a key names another method. An atom's number is its place in the cell, and a bonded neighbour is any atom within about 1.3 times the sum of the covalent radii, which at a saddle can be a mere contact. Energies count from the surface before the step, with any arriving gas far away. Stiff vibrations are the harmonic ones above 1300 cm⁻¹, of the atoms around the reacting bonds alone. Where a molecule has no bound empty level, its LUMO is a state of its box. A d band's centre is taken from 10 eV below the Fermi level to 5 eV above. The dipole is the whole cell's, and is positive where its positive end is on top.", "in_order": [{"state": "the surface before the step", "is": "a minimum", "bonded_neighbours_Å": {"Ir51": "9 Ir at 2.68 to 2.71", "Ir52": "9 Ir at 2.68 to 2.71"}, "bader_charges_e": {"Ir51": -0.07, "Ir52": -0.07}, "work_function_eV": 5.63, "d_band_centres_from_the_fermi_level_eV": {"Ir51": -2.39, "Ir52": -2.39}, "dipole_e_Å": 0.01}, {"state": "the arriving gas", "is": "a molecule of GeH₄", "lengths_Å": {"Ge65–H67": 1.52}, "stiff_vibrations_per_cm": [2166, 2175, 2175, 2175], "bonded_neighbours_Å": {"Ge65": "H67 1.52, H69 1.52, H68 1.52, H66 1.52", "H67": "Ge65 1.52"}, "bader_charges_e": {"Ge65": 1.32, "H67": -0.33}, "homo_lumo_gap_eV": {"r²SCAN+rVV10": 8.5}}, {"state": "the path's start", "is": "no minimum, but the point from which DFT's free relaxation began, as the potential's search placed it", "energy_eV": -0.25, "lengths_Å": {"Ge65–H67": 1.52, "Ge65–Ir52": 4.16, "H67–Ir51": 3.36}}, {"state": "the path's end", "is": "a minimum", "energy_eV": -2.66, "lengths_Å": {"Ge65–H67": 2.79, "Ge65–Ir52": 2.44, "H67–Ir51": 1.71}, "stiff_vibrations_per_cm": [1528, 2057, 2075, 2076], "bonded_neighbours_Å": {"Ir51": "H67 1.71, Ge65 2.42, 9 Ir at 2.72 to 2.78", "Ir52": "H66 1.61, Ge65 2.44, 9 Ir at 2.70 to 2.84", "Ge65": "H69 1.53, H68 1.53, Ir51 2.42, Ir52 2.44", "H67": "Ir51 1.71, Ir50 1.86"}, "bader_charges_e": {"Ir51": -0.21, "Ir52": -0.22, "Ge65": 1.08, "H67": -0.09, "sum over the atoms from the gas": 0.32}, "work_function_eV": 5.19, "dipole_e_Å": 0.25, "other_bonds_since_the_reactants": "Ir50–H67, Ir51–Ge65 and Ir52–H66 formed, and Ge65–H66 parted"}]}, "structures": {"about": "Positions in Å of the reacting groups and the atoms that hold them, with the vacuum along +z. The slab is periodic in its plane, so two bonded atoms may be printed a cell apart. The minima and saddles are r²SCAN+rVV10's.", "the path's start": "Ir50 4.07 -0.78 12.57; Ir51 2.71 1.57 12.57; Ir52 1.36 3.91 12.57; Ge65 1.58 3.05 16.64; H66 1.26 4.47 16.21; H67 2.73 2.51 15.79; H68 0.35 2.18 16.44; H69 1.97 3.04 18.11", "the path's end": "Ir50 4.08 -0.80 12.60; Ir51 2.72 1.55 12.71; Ir52 1.34 3.96 12.77; Ge65 2.06 2.70 14.73; H66 0.86 4.72 14.10; H67 3.41 0.43 13.82; H68 0.97 2.11 15.62; H69 3.13 3.35 15.63"}, "notes_on_the_results": {"doubts": ["By the path's end, Ir51–Ge65 and Ir52–H66 formed, and Ge65–H66 parted too. The equation doesn't show that, and the energies include it."]}, "run_times": ["search for the step's paths with the learned potential PET-MAD and D3(BJ) (69 atoms): 1,183 s on 16 vCPUs (AMD EPYC).", "first guesses at the step's saddles with the learned potential PET-MAD and D3(BJ) (69 atoms): 346 s on 16 vCPUs (AMD EPYC).", "searches for saddles and their ends with a learned potential, and not DFT, 2 runs (69 atoms): 13 to 20 s each on one shared H100.", "relaxations with a learned potential, and not DFT, 2 runs (69 atoms): 23 to 35 s each on one shared H100.", "checks of the proposed structures with the learned potential PET-MAD and D3(BJ), 2 runs (69 atoms): 15 to 25 s each on 8 vCPUs (AMD EPYC).", "r²SCAN+rVV10 relaxation in our DFT code, with the learned potential PET-MAD choosing the steps, 2 runs (64 to 69 atoms): 95 to 477 s each on 16 vCPUs (AMD EPYC, Intel Xeon).", "r²SCAN+rVV10 single point in our DFT code, with a search for lower electronic states, 4 runs (64 to 69 atoms): 545 to 728 s each on 16 vCPUs (AMD EPYC).", "r²SCAN+rVV10 relaxation of a molecule in our DFT code, with the learned potential PET-MAD choosing the steps (5 atoms): 27 s on 8 vCPUs (AMD EPYC).", "r²SCAN+rVV10 single point of a molecule in our DFT code, with a search for lower electronic states (5 atoms): 29 s on 8 vCPUs (AMD EPYC).", "r²SCAN+rVV10 search for saddles and their ends in our DFT code, with the learned potential PET-MAD choosing the steps (69 atoms): 1,427 s on 16 vCPUs (Intel Xeon 6975P-C).", "search for the lowest product with the learned potential PET-MAD and D3(BJ) (69 atoms): 228 s on 16 vCPUs (AMD EPYC).", "rev-vdW-DF2 single point in our DFT code, with a search for lower electronic states, 3 runs (64 to 69 atoms): 251 to 590 s each on 16 vCPUs (AMD EPYC, Intel Xeon).", "RPBE single point in our DFT code, with a search for lower electronic states, 3 runs (64 to 69 atoms): 260 to 1,314 s each on 16 vCPUs (AMD EPYC, Intel Xeon).", "rev-vdW-DF2 single point of a molecule in our DFT code, with a search for lower electronic states (5 atoms): 22 s on 8 vCPUs (AMD EPYC).", "RPBE single point of a molecule in our DFT code, with a search for lower electronic states (5 atoms): 14 s on 8 vCPUs (AMD EPYC).", "r²SCAN+rVV10 force constants by finite differences in our DFT code, 2 runs (64 to 69 atoms): 601 to 1,704 s each on 16 vCPUs (AMD EPYC, Intel Xeon).", "r²SCAN+rVV10 force constants by finite differences in our DFT code (5 atoms): 126 s on 8 vCPUs (AMD EPYC)."]}